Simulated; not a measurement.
{"formula": "LaNi2Ge", "space_group": "P6_3/mmc", "property": "Bader charges", "method": {"name": "r²SCAN, with Bader's analysis of the density", "program": "our DFT code", "known_error": "In our tests on over 100 crystals, our DFT code's and VASP's mean charges of an element differed by 0.01 e in the median, and by about 0.3 e at most, in perchlorates, where our DFT code's match a calculation with all the electrons."}, "notes": ["A Bader charge is not an oxidation state: in a salt it's usually smaller, and in an alloy it also counts how the atoms share the space.", "Our own script averages the atoms' charges, and gives any maximum of the density on a bond between two like atoms of a non-metal or metalloid to those atoms.", "Electrons between the atoms, as in an electride, count as an atom's unless the density has a maximum there."], "values": {"mean_charges_e": {"La": 1.45, "Ni": -0.49, "Ge": -0.46}, "mean_basin_volumes_Å3": {"La": 22.7, "Ni": 15.2, "Ge": 19.2}}, "structure": {"cell": {"a": 4.111, "c": 9.868}, "sites": [["La", "2c", "1/3", "2/3", 0.25], ["Ni", "4f", "1/3", "2/3", 0.5448], ["Ge", "2a", 0, 0, 0]], "relaxed_in": "r²SCAN", "starting_structure": "a calculated one from the Alexandria database"}, "ground_state": {"method": "r²SCAN", "program": "our DFT code", "energy_above_hull_meV_per_atom": 34, "magnetic_order": "none"}, "notes_on_the_results": {"notes": ["The remaining notes are on the crystal's structure and ground state.", "Another structure of this formula, one built by analogy with a form of LaNi₂Si, in space group R-3m, lies 7 meV per atom below the crystal."]}, "run_times": {"this_property": ["Our DFT code, r²SCAN single point with Bader charges (8 atoms, 720 k-points): 23 s on 4 vCPUs (AMD EPYC)."]}}